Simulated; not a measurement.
{"material": "amorphous As₂₆Se₆₉S₅", "nominal_atomic_percent": {"As": 26.0, "S": 5.0, "Se": 69.0}, "how_its_cells_were_made": "A learned potential (a NEP) cooled 6 melts of about 100 atoms (starting temperature 1200 K) at 0.7 K/ps, under 0.3 GPa, and another, PET-MAD, annealed them. VASP, in r²SCAN+rVV10 without spin, then relaxed each glass's atoms and volume at 0 K. The melts were cooled under a load, which was chosen to bring six trial glasses near their measured densities. So fast a quench leaves more disorder than a real glass has, and the composition may really crystallise or unmix.", "cell": "Number 4 of 6. One cell's values scatter about the glass's.", "atoms_in_the_cell": {"As": 26, "S": 5, "Se": 69}, "structure": {"method": "A learned potential's quench, last relaxed in r²SCAN+rVV10 by our DFT code.", "cubic_cell_side_angstrom": 14.423, "positions_angstrom": {"As": [[3.22, 8.13, 6.0], [11.29, 7.89, 2.43], [2.52, 3.65, 10.69], [10.92, 0.85, 7.15], [8.52, 3.2, 12.42], [11.17, 7.17, 13.12], [5.4, 13.73, 2.08], [4.39, 9.04, 11.41], [9.09, 10.57, 8.89], [4.05, 7.81, 0.54], [1.03, 8.92, 1.56], [9.55, 10.86, 1.92], [2.09, 12.55, 1.17], [0.67, 1.03, 4.96], [5.44, 9.61, 8.39], [4.08, 13.86, 13.14], [1.02, 1.4, 1.51], [0.79, 0.43, 8.35], [5.11, 1.58, 8.87], [0.42, 6.7, 13.16], [7.57, 1.75, 0.64], [6.87, 11.72, 11.62], [5.53, 0.57, 5.42], [4.41, 3.65, 3.38], [8.14, 5.07, 0.92], [0.0, 2.98, 12.86]], "S": [[13.44, 2.63, 5.17], [4.47, 0.74, 0.57], [8.01, 11.19, 3.56], [3.74, 11.85, 14.15], [1.34, 7.41, 11.2]], "Se": [[14.23, 13.74, 6.43], [0.96, 14.17, 14.16], [12.62, 7.69, 9.4], [14.03, 11.41, 8.86], [12.77, 9.48, 6.74], [8.1, 3.09, 10.06], [9.52, 3.91, 5.69], [12.23, 10.83, 4.93], [11.59, 1.56, 4.88], [3.39, 1.36, 10.55], [5.53, 7.86, 6.71], [9.7, 4.67, 9.31], [5.02, 6.03, 3.77], [7.81, 5.31, 6.22], [4.63, 4.74, 10.5], [9.14, 12.89, 4.42], [0.14, 8.94, 3.81], [3.3, 9.46, 2.14], [2.89, 11.72, 5.51], [7.42, 9.07, 9.79], [2.07, 9.36, 12.01], [9.66, 6.82, 3.87], [10.9, 2.85, 12.17], [3.84, 0.15, 3.78], [2.32, 3.67, 13.12], [13.24, 0.76, 9.7], [13.42, 5.06, 12.09], [6.21, 11.59, 7.1], [1.22, 12.88, 9.73], [6.12, 3.71, 0.76], [10.86, 10.17, 10.54], [11.18, 6.06, 0.86], [13.36, 5.69, 8.5], [0.28, 6.22, 6.66], [9.47, 3.08, 1.31], [10.48, 12.0, 6.11], [5.94, 7.07, 1.89], [5.83, 2.98, 5.27], [10.13, 14.01, 0.58], [11.99, 12.16, 9.93], [2.28, 5.13, 1.66], [14.23, 14.36, 3.01], [2.4, 6.62, 7.66], [5.14, 11.15, 5.07], [8.55, 8.86, 0.97], [6.45, 13.92, 12.5], [12.14, 2.45, 8.49], [3.82, 0.52, 7.14], [8.77, 1.83, 6.69], [13.65, 2.82, 0.71], [9.38, 8.61, 5.35], [8.09, 12.64, 9.75], [13.17, 8.49, 13.38], [4.59, 11.41, 10.83], [10.33, 0.66, 11.5], [2.51, 10.11, 7.21], [0.28, 11.05, 0.68], [8.38, 6.3, 8.4], [7.29, 0.64, 2.79], [5.65, 8.91, 13.5], [4.74, 3.95, 8.29], [1.11, 4.79, 3.57], [8.53, 12.33, 0.3], [10.82, 8.03, 7.17], [8.35, 5.52, 12.91], [13.22, 7.03, 3.62], [11.47, 13.79, 13.09], [9.73, 9.17, 13.37], [2.77, 4.05, 5.11]]}}, "density": {"method": "The volume that VASP's r²SCAN+rVV10 gave after the learned potential's quench.", "known_error": "It was about 4% under the measured density in 32 chalcogenide glasses and films.", "g_per_cm3": 4.18}, "thermal_conductivity": {"method": "Calculated by the harmonic theory of Allen and Feldman, in r²SCAN+rVV10 without spin, by our plane-wave PAW DFT code. That relaxed the cell's atoms again at its volume, to 0.003 eV/Å, and found its force constants by perturbation theory, at 300 eV and Γ. They were interpolated to 4×4×4 wavevectors. The long-ranged forces of the Born charges are left out in this cell, where the filled and empty levels at that k-point, which may be a defect's, lie within 0.5 eV, and the levels there are smeared by 0.05 eV. A mode's diffusivity sums its couplings to the others by the heat flux, and we gave that sum's delta function a Gaussian's standard deviation of 0.37 meV, which is four spacings of the lower half of the modes. The modes have Bose–Einstein statistics, and the structure is frozen at every temperature. Anharmonicity, the long free paths of sound waves, any electrons' heat and a film's interfaces are left out.", "known_error": "It usually reads low, and it failed its check on changes. For about 35 chalcogenide glasses and films at room temperature, it gave a median of about 0.75 of the measured value, and 0.6 to 1.15 for eight in ten. Most bulk selenides read about 0.7, as did Ge₂Sb₂Te₅, the best-measured film, while one laboratory's films and two Te-rich glasses mostly read high. It followed the changes among bulk Ge–Ga–Se glasses, but among like tellurides it did worse than assuming none. Other temperatures are unchecked, and many such glasses soften or crystallise below 600 K.", "at_300_k_w_per_m_k": 0.142, "along_x_y_and_z_at_300_k_w_per_m_k": [0.137, 0.133, 0.155], "by_temperature_w_per_m_k": {"100 K": 0.13, "150 K": 0.136, "200 K": 0.139, "250 K": 0.141, "300 K": 0.142, "400 K": 0.142, "500 K": 0.143, "600 K": 0.143}}, "run_times": ["r²SCAN+rVV10 relaxation, perturbation theory and Allen–Feldman sums in our DFT code (100 atoms): 1,171 s on 16 vCPUs (AMD EPYC)."]}